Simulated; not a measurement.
{"formula": "InSbSe4", "space_group": "P2/m", "property": "orbital make-up of the electronic states", "method": {"name": "r²SCAN+rVV10, with Löwdin's projections of the states", "program": "our DFT code", "known_error": "In our tests on 61 crystals, our DFT code and VASP agreed within 0.05 eV on a centre and 1 point on a share nine times in ten, but another choice of orbitals often changes a share by 10 to 60% of itself, and typically moves a centre by 0.1 eV, or by 0.3 for an early metal's d and 0.7 for a metal's p."}, "notes": ["Our DFT code projects the states on free atoms' orbitals, made orthogonal by Löwdin's method, and our own script averages over energy, so counts and shares are approximate.", "A shell's centre is the mean energy of the middle 80% of its filled states, over all its element's atoms, and its marks are the means around their 10% and 90% points. Its count includes its share of the bonds, so a formally empty shell has one too.", "Energies are from the Fermi level, and states are counted down to −17 eV. A shell may have gaps between its marks, so its centre is a mean and needn't be a level. Weight in a distant band can pull a mark far out, and the centre too.", "Densities of states are of both spins, and are converged to about 5%, except beside narrow peaks and in dips. Those at the Fermi level are averaged over about 0.1 eV, so beside a steep edge they take in its tail.", "The rest of the states lies in shells that aren't named, such as most elements' outer s, or in no orbital, as between the atoms.", "These states are calculated without spin–orbit coupling, which would split In 5p, Sb 5p and Se 4p."], "structure": {"cell": {"a": 6.118, "b": 3.83, "c": 6.658, "beta": 90.67}, "sites": [["In", "1a", 0, 0, 0], ["Sb", "1f", 0, 0.5, 0.5], ["Se", "2m", 0.2609, 0, 0.6635], ["Se", "2n", 0.2572, 0.5, 0.1775]], "relaxed_in": "r²SCAN+rVV10", "starting_structure": "a calculated one from the Alexandria database"}, "values": {"filled_shells": {"In 5s": {"electrons_per_atom": 1.0, "centre_eV": -5.85, "lower_mark_eV": -12.4, "upper_mark_eV": -3.9}, "In 5p": {"electrons_per_atom": 1.7, "centre_eV": null, "lower_mark_eV": null, "upper_mark_eV": -1.4}, "Sb 5s": {"electrons_per_atom": 1.5, "centre_eV": -9.84, "lower_mark_eV": -14.3, "upper_mark_eV": -7.3}, "Sb 5p": {"electrons_per_atom": 2.6, "centre_eV": null, "lower_mark_eV": null, "upper_mark_eV": -2.5}, "Se 4p": {"electrons_per_atom": 4.4, "centre_eV": -2.23, "lower_mark_eV": -5.3, "upper_mark_eV": -0.5}}, "states_at_the_fermi_level_per_eV_per_atom": 0.1, "mean_states_per_eV_per_atom_in_ranges_from_the_fermi_level": {"−1.5 to 0 eV": 0.87, "−0.3 to 0 eV": 0.45, "0 to 0.3 eV": 0.057, "0 to 1.5 eV": 0.22}, "shares_at_the_fermi_level_percent": {"Se 4p": 89, "Sb 5s": 7, "In 5p": 1, "Sb 5p": 1, "the rest": 3}, "states_at_the_fermi_level_per_eV_per_atom_of_its_element": {"In 5s": 0.001, "In 5p": 0.004, "Sb 5s": 0.041, "Sb 5p": 0.003, "Se 4p": 0.14}}, "ground_state": {"method": "r²SCAN+rVV10", "program": "our DFT code", "energy_above_hull_meV_per_atom": 67, "magnetic_order": "none"}, "notes_on_the_results": {"notes": ["Part of In 5p lies far down, among the s bands, which pull its lower mark down to −13.4 eV, and can pull its centre too, which comes out at −5.81 eV, so neither is given as a value.", "Part of Sb 5p lies far down, among the s bands, which pull its lower mark down to −12.9 eV, and can pull its centre too, which comes out at −5.15 eV, so neither is given as a value.", "Within 1.5 eV of the Fermi level the density of states, per eV and atom and averaged over about 0.1 eV, is highest (1.11) at −0.40 eV. It stays above half of that from −2.38 to −0.18 eV. Within 1.5 eV of the Fermi level it is lowest (0.000) at the upper end of that range."]}, "run_times": {"this_property": ["Our DFT code, r²SCAN+rVV10 single point with density of states (6 atoms, 324 k-points, 1,870-point k-mesh for the density of states): 19 s on 16 vCPUs (AMD EPYC)."]}}